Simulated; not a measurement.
{"formula": "Ba2Bi3", "space_group": "Immm", "property": "surface energy and work function", "of": {"face": "(1 0 1)", "terminations": ["Bi, with Ba at 0.97 Å beneath it as cut", "Ba, with 2 Bi at 1.20 Å beneath it as cut"]}, "method": {"name": "r²SCAN+rVV10 on a slab", "program": "dft", "known_error": "In our r²SCAN tests, work functions were 0.2 eV too low on average and up to 0.7 (37 faces of 16 crystals), and five elements' mean surface energies within 21% of measurement; compounds' are untested."}, "notes": ["The surface stress is rough: in our test on one face of a metal, it went from 0.8 to 1.9 N/m with the mesh and the thickness.", "The cut breaks 13.5 Ba–Bi (3.68 to 3.69 Å) and 4.5 Bi–Bi (3.35 Å) bonds per nm², for the two new faces together.", "The slab's two sides differ, so its energy and stress are their means, and any pair of numbers is in the order of the terminations.", "The slab is bare and stoichiometric. A learned potential (PET-OMat) chose its cut and starting positions, from which r²SCAN+rVV10 relaxed it, with its middle held. A reconstruction may have been missed, and no other thickness was tried.", "The values leave out spin–orbit coupling."], "caution": "The crystal's structure or ground state is in some doubt; see the notes after the results.", "structure": {"cell": {"a": 4.79, "b": 7.908, "c": 10.165}, "sites": [["Ba", "4i", 0, 0, 0.2766], ["Bi", "2b", 0, 0.5, 0.5], ["Bi", "4g", 0, 0.2955, 0]], "relaxed_in": "r²SCAN+rVV10", "starting_structure": "a measured one from the Crystallography Open Database", "slab": {"atoms": 20, "thickness_A": 17.3, "surface_cell": {"a": 6.87, "b": 6.87, "gamma": 109.7}}}, "values": {"mean_surface_energy_J_per_m2": 0.54, "work_function_eV": [3.29, 2.6], "mean_tensile_surface_stress_averaged_over_directions_N_per_m": 0.4, "outer_atoms_move_out_from_slab_middle_A": [{"Bi": -0.26}, {"Ba": -0.22}]}, "ground_state": {"method": "r²SCAN+rVV10", "program": "dft", "energy_above_hull_meV_per_atom": 0, "magnetic_order": "none"}, "notes_on_the_results": {"notes": ["Another cut of this face gives 0.54 J/m².", "The remaining notes are on the crystal's structure and ground state.", "Learned potentials relaxed some other structures of this formula and put them higher, and DFT didn't calculate them, so one may still be lower."]}, "run_times": {"this_property": ["The learned potential PET-OMat, first guess at the structure, which DFT may not use (5 atoms): 11 s on 4 vCPUs (AMD EPYC).", "The learned potential PET-OMat, screening and relaxations of candidate slabs, 4 runs (at most 112 atoms): from 25 s (1 face) to 2.4 min (12 faces) on 16 vCPUs (AMD EPYC), summing to 4.3 min.", "r²SCAN+rVV10 relaxation in a fixed cell, 5 runs (cell with vacuum): from 21 s (15 atoms, 40 k-points, 4 steps) to 2.2 min (40 atoms, 18 k-points, 8 steps) on 16 vCPUs (AMD EPYC), summing to 5.8 min.", "r²SCAN+rVV10 single point, 10 runs: from 12 s (5 atoms, 960 k-points) to 1.7 min (40 atoms, 40 k-points, cell with vacuum) on 16 vCPUs (AMD EPYC), summing to 6.7 min.", "Together these used 4.5 vCPU-hours.", "These runs were for 5 cuts of its faces together."]}}